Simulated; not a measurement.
{"material": "amorphous SiO₂/largely crystalline HfO₂ with an oxide layer of 50% Rb and 50% Tb", "family": "dipole layers between amorphous silica and largely crystalline hafnia", "design": {"dopant": "Rb", "codopant": "Tb", "share": 50}, "added_cations_1e14_per_cm2": {"Rb": 3.63, "Tb": 3.63}, "method": "Learned potentials made this structure. NEP89 quenched the two films, and PET-MAD relaxed them, and then, with every mass set to 25 u, melted the middle of the stack at 5000 K, held it at 3200 K for 4.5 ps, cooled it to 1400 K in 9 ps and then to 100 K, and relaxed it. r²SCAN in our DFT code at 500 eV (PAW, Γ point, dipole correction) then relaxed it for up to 12 steps, towards 0.12 eV/Å. Atoms tagged 0 stayed where the potentials put them, and those tagged 2 moved as one body. The undoped stacks' and crystalline oxides' values were calculated beforehand in our DFT code, with the same PAW files. A threshold shift is the vacuum step of a blank, which is the same stack with a layer of HfO₂, less this stack's. The learned potential is poor for open 4f shells, so it melted Y in place of Tb, and only the DFT relaxation tells the two apart. There Tb is trivalent, with its 4f electrons held in the core, so their levels are left out of the gap.", "check_against_measurements": "This method missed its check: for six elements, differences between mean shifts were 0.32 V off, where 0.25 was allowed and predicting no change gives 0.44. That supports a large change's direction, and not its size. The other quantities are unchecked. No measured shift was compared for Rb. No measured shift was compared for Tb.", "limits": "There is no silicon channel, gate metal or fixed charge, and the layer was put at the interface by hand. The potentials have no explicit long-range electrostatics. PET-MAD's energies favour large dipoles more than r²SCAN's do, so it probably exaggerates differences between layers. The slab's free faces can set its gap. The melt's height is fixed by an assumed volume for each oxide, which the added thickness mostly repeats.", "note": "This is one small glass. Its step scatters from glass to glass by 0.6 to 1.2 V, depending on the layer, so only the mean of many is a prediction. A state's shares are as our DFT code divides it among the atoms, and another division would give other shares.", "caution": "Some of these results are doubtful; see the notes after them.", "zero_of_the_shifts": "The blank only adds HfO₂ to HfO₂, which should shift nothing, yet its vacuum step lies 0.26 ± 0.05 V from that of the stack with no layer, for an unknown cause. So the zero of these shifts is unsure by about that much, and those from the blank were mostly more negative than the measured ones.", "threshold_shift_of_all_cells_V": {"mean": -1.155, "standard_error": 0.095, "cells": 125, "mean_from_the_stack_with_no_layer": -0.887}, "r2SCAN": {"vacuum_step_hafnia_less_silica_eV": 1.122, "slab_gap_eV": 2.822, "highest_filled_state_shares": {"O": 0.93, "Si": 0.0, "Hf": 0.05, "Tb": 0.01, "Rb": 0.0}, "lowest_empty_state_shares": {"O": 0.64, "Si": 0.33, "Hf": 0.0, "Tb": 0.0, "Rb": 0.02}, "threshold_shift_V": -2.766, "largest_force_left_eV_per_angstrom": 1.003, "dopants": {"Rb": {"effective_coordination_number": 6.49, "oxygen_bond_angstrom": 2.858, "share_of_its_oxygens_on_Si": 0.72, "share_of_its_oxygens_on_Hf": 0.4}, "Tb": {"effective_coordination_number": 5.42, "oxygen_bond_angstrom": 2.303, "share_of_its_oxygens_on_Si": 0.32, "share_of_its_oxygens_on_Hf": 0.82}}, "Si_O_Si_bridges": 44, "oxygens_on_one_Si": 9, "O_O_bonds": 0}, "structure_from_the_learned_potentials": {"cell_angstrom": [10.5, 10.5, 29.0], "elements": "O Si Si O O Si Si O O Si O O Si O O O O O Si O O O O O O O O O Si O O Si O O O Si Si O O O Si O O O Si O O Si O O Si Si Si O Si O O O O Si O O Si Si Si O Si Si O O O O O O Hf O Hf Hf O O O O Hf Hf O Hf O O O O O O Hf Hf O O Hf Hf O O Hf O O Hf Hf O O O O Hf Hf O O Hf O O Hf O O O O O Hf O O Hf O Hf O Hf O O O O Hf O O O Hf O O O O Hf Tb Tb O O O O Tb O Rb O Rb O O Rb Tb Rb", "tags": "0111010000010110100011110101010100000000111101111010001110010101110110011122112221212211122212112211221222211112112111221212121112222212112211211111111111111111", "positions_angstrom": [[0.079, 10.281, 7.511], [7.341, 3.597, 11.198], [7.734, 6.198, 10.072], [3.117, 3.032, 11.838], [1.404, 2.57, 7.308], [6.248, 4.156, 8.612], [5.028, 10.358, 6.876], [2.867, 2.865, 5.197], [10.083, 4.404, 7.531], [9.795, 4.608, 5.92], [2.537, 8.238, 8.28], [0.73, 3.429, 9.599], [1.362, 2.436, 5.686], [8.692, 9.2, 9.081], [4.813, 9.176, 11.27], [9.0, 10.304, 5.352], [9.327, 6.588, 10.196], [5.268, 10.115, 8.455], [1.043, 3.939, 8.107], [8.203, 4.44, 5.568], [6.981, 7.633, 10.228], [8.969, 8.828, 11.599], [0.655, 2.015, 11.696], [0.583, 8.595, 10.044], [4.459, 1.349, 6.572], [5.718, 6.149, 15.278], [0.972, 0.906, 5.296], [4.639, 1.172, 10.603], [0.024, 10.211, 5.874], [1.03, 4.615, 12.073], [4.045, 9.175, 6.343], [2.763, 3.023, 15.043], [6.815, 3.069, 7.352], [0.403, 8.743, 5.353], [2.076, 5.134, 7.712], [9.358, 0.05, 8.564], [3.682, 5.298, 7.934], [0.218, 3.483, 5.159], [10.279, 6.094, 5.47], [7.656, 1.917, 5.233], [5.268, 9.271, 12.91], [0.463, 7.132, 12.219], [7.376, 5.218, 11.318], [1.536, 2.686, 13.949], [0.621, 7.326, 6.093], [4.836, 5.05, 9.124], [6.608, 2.923, 12.449], [5.345, 10.318, 10.16], [6.941, 10.345, 10.532], [2.228, 7.192, 5.882], [10.063, 7.775, 11.056], [4.264, 2.882, 6.043], [7.805, 0.562, 6.097], [8.265, 0.832, 7.642], [10.223, 2.449, 10.458], [6.502, 3.183, 9.877], [7.367, 5.383, 8.706], [6.435, 10.212, 6.093], [4.238, 3.925, 7.301], [1.674, 6.082, 11.712], [4.31, 6.599, 7.181], [1.679, 6.332, 10.019], [3.308, 7.849, 6.891], [1.631, 3.137, 12.405], [1.227, 7.551, 8.971], [9.919, 1.067, 9.677], [7.058, 3.302, 5.781], [7.816, 9.007, 10.447], [2.979, 6.375, 12.521], [5.545, 3.432, 5.164], [0.199, 7.421, 7.677], [8.881, 3.115, 10.998], [9.637, 7.329, 20.206], [2.136, 9.974, 16.443], [4.189, 3.801, 22.315], [0.307, 3.804, 23.79], [5.223, 9.037, 19.621], [2.546, 8.085, 17.362], [5.604, 5.556, 21.832], [3.075, 5.551, 22.027], [2.749, 0.3, 23.838], [8.191, 3.853, 16.358], [6.852, 2.05, 23.416], [0.596, 5.813, 19.693], [8.326, 5.552, 22.028], [6.853, 9.05, 23.416], [1.973, 7.437, 15.599], [3.628, 6.457, 17.52], [2.452, 1.99, 16.238], [7.998, 7.3, 23.839], [5.558, 3.804, 23.787], [5.602, 2.054, 21.83], [4.765, 2.115, 12.476], [1.604, 9.049, 23.417], [5.292, 4.477, 17.839], [6.619, 0.047, 19.457], [1.603, 5.55, 23.418], [4.19, 7.301, 22.317], [9.347, 9.002, 18.158], [7.907, 6.917, 16.512], [1.603, 2.05, 23.416], [0.308, 0.304, 23.789], [7.662, 5.212, 18.626], [9.44, 3.801, 22.316], [9.44, 7.303, 22.316], [0.307, 7.306, 23.792], [0.353, 2.055, 21.832], [1.323, 0.333, 18.987], [9.406, 0.226, 20.202], [6.729, 5.136, 16.719], [4.126, 5.39, 19.151], [3.076, 9.05, 22.028], [2.196, 4.679, 19.418], [9.003, 3.644, 18.259], [7.999, 0.3, 23.838], [4.271, 9.158, 17.795], [0.9, 0.948, 17.116], [4.41, 3.568, 20.206], [2.748, 7.298, 23.84], [3.075, 2.053, 22.026], [9.502, 0.766, 16.682], [8.325, 9.052, 22.028], [8.019, 0.138, 18.018], [2.749, 3.8, 23.841], [1.417, 7.695, 19.004], [9.439, 0.302, 22.314], [7.654, 2.18, 18.652], [5.604, 1.902, 19.586], [0.375, 2.73, 18.005], [4.188, 0.302, 22.315], [5.557, 0.305, 23.788], [0.354, 5.556, 21.833], [8.325, 2.052, 22.026], [5.557, 7.304, 23.791], [8.42, 7.096, 18.472], [0.354, 9.054, 21.832], [4.986, 0.344, 13.293], [6.744, 10.163, 16.493], [6.854, 5.55, 23.417], [5.604, 9.054, 21.833], [4.3, 7.23, 20.157], [9.997, 3.937, 20.148], [7.999, 3.8, 23.84], [0.134, 9.292, 19.721], [1.429, 2.546, 19.902], [6.563, 8.205, 15.329], [10.088, 5.638, 18.043], [2.651, 4.563, 15.311], [4.29, 0.359, 20.25], [4.446, 8.495, 14.103], [4.277, 0.43, 16.419], [6.798, 8.901, 13.256], [10.463, 5.497, 15.297], [4.716, 1.714, 17.906], [2.288, 0.594, 9.258], [6.768, 7.978, 18.938], [4.196, 2.543, 14.406], [1.658, 9.414, 13.718], [3.598, 6.362, 14.696], [8.007, 1.544, 14.539]]}, "structure_after_r2SCAN": {"cell_angstrom": [10.5, 10.5, 29.0], "elements": "O Si Si O O Si Si O O Si O O Si O O O O O Si O O O O O O O O O Si O O Si O O O Si Si O O O Si O O O Si O O Si O O Si Si Si O Si O O O O Si O O Si Si Si O Si Si O O O O O O Hf O Hf Hf O O O O Hf Hf O Hf O O O O O O Hf Hf O O Hf Hf O O Hf O O Hf Hf O O O O Hf Hf O O Hf O O Hf O O O O O Hf O O Hf O Hf O Hf O O O O Hf O O O Hf O O O O Hf Tb Tb O O O O Tb O Rb O Rb O O Rb Tb Rb", "tags": "0111010000010110100011110101010100000000111101111010001110010101110110011122112221212211122212112211221222211112112111221212121112222212112211211111111111111111", "positions_angstrom": [[0.079, 10.281, 7.511], [7.465, 3.8, 11.167], [7.742, 6.394, 9.966], [3.077, 2.993, 11.68], [1.404, 2.57, 7.308], [6.279, 4.232, 8.601], [5.028, 10.358, 6.876], [2.867, 2.865, 5.197], [10.083, 4.404, 7.531], [9.795, 4.608, 5.92], [2.537, 8.238, 8.28], [0.811, 3.466, 9.613], [1.362, 2.436, 5.686], [8.71, 9.359, 9.371], [4.695, 9.43, 11.052], [9.0, 10.304, 5.352], [9.344, 6.737, 10.059], [5.268, 10.115, 8.455], [1.043, 3.939, 8.107], [8.203, 4.44, 5.568], [6.991, 7.787, 10.22], [9.143, 8.894, 11.731], [0.622, 2.039, 11.749], [0.681, 8.636, 10.022], [4.459, 1.349, 6.572], [6.105, 6.293, 14.376], [0.972, 0.906, 5.296], [4.697, 1.429, 10.333], [0.024, 10.211, 5.874], [1.105, 4.607, 12.085], [4.045, 9.175, 6.343], [3.041, 3.308, 14.921], [6.815, 3.069, 7.352], [0.403, 8.743, 5.353], [2.076, 5.134, 7.712], [9.358, 0.05, 8.564], [3.682, 5.298, 7.934], [0.218, 3.483, 5.159], [10.279, 6.094, 5.47], [7.656, 1.917, 5.233], [5.364, 9.496, 12.577], [0.514, 7.087, 12.074], [7.482, 5.403, 11.224], [1.737, 2.629, 13.984], [0.621, 7.326, 6.093], [4.835, 5.05, 9.121], [6.705, 3.192, 12.421], [5.406, 10.539, 10.034], [6.954, 10.589, 10.499], [2.228, 7.192, 5.882], [10.095, 7.848, 10.994], [4.264, 2.882, 6.043], [7.805, 0.562, 6.097], [8.265, 0.832, 7.642], [10.276, 2.495, 10.445], [6.609, 3.308, 9.874], [7.328, 5.522, 8.623], [6.435, 10.212, 6.093], [4.238, 3.925, 7.301], [1.72, 6.053, 11.58], [4.31, 6.599, 7.181], [1.645, 6.272, 9.899], [3.308, 7.849, 6.891], [1.68, 3.119, 12.428], [1.228, 7.55, 8.953], [9.984, 1.175, 9.583], [7.058, 3.302, 5.781], [7.718, 9.152, 10.876], [3.114, 6.404, 12.17], [5.545, 3.432, 5.164], [0.199, 7.421, 7.677], [8.969, 3.237, 10.973], [9.952, 7.577, 19.242], [2.573, 10.43, 15.323], [4.617, 4.107, 21.338], [0.735, 4.11, 22.813], [5.604, 9.344, 18.638], [2.849, 8.591, 16.48], [6.032, 5.862, 20.855], [3.502, 5.857, 21.05], [3.176, 0.606, 22.861], [8.589, 3.953, 15.49], [7.28, 2.356, 22.439], [0.957, 6.091, 18.759], [8.754, 5.858, 21.051], [7.281, 9.356, 22.439], [2.159, 7.772, 14.881], [4.051, 7.01, 16.559], [3.053, 2.424, 16.261], [8.426, 7.606, 22.862], [5.986, 4.11, 22.81], [6.029, 2.36, 20.853], [4.894, 2.359, 12.183], [2.031, 9.355, 22.44], [5.434, 4.825, 16.693], [7.066, 0.236, 18.616], [2.031, 5.856, 22.441], [4.618, 7.608, 21.34], [9.585, 9.178, 17.258], [8.31, 7.006, 15.589], [2.031, 2.356, 22.439], [0.735, 0.61, 22.812], [7.854, 5.404, 17.71], [9.868, 4.107, 21.339], [9.867, 7.609, 21.339], [0.734, 7.612, 22.815], [0.78, 2.361, 20.855], [1.704, 0.391, 17.924], [9.821, 0.535, 19.194], [7.088, 5.225, 15.749], [4.487, 5.705, 18.153], [3.504, 9.356, 21.051], [2.574, 5.009, 18.356], [9.372, 3.884, 17.407], [8.426, 0.606, 22.861], [4.637, 9.588, 16.869], [1.287, 1.218, 16.163], [4.812, 3.878, 19.185], [3.176, 7.604, 22.863], [3.503, 2.359, 21.05], [9.897, 0.942, 15.79], [8.753, 9.358, 21.05], [8.455, 0.438, 17.175], [3.177, 4.106, 22.864], [1.77, 7.961, 18.084], [9.867, 0.608, 21.337], [8.122, 2.449, 17.953], [6.094, 2.173, 18.687], [0.657, 2.945, 17.101], [4.616, 0.608, 21.338], [5.984, 0.612, 22.811], [0.782, 5.862, 20.856], [8.753, 2.358, 21.049], [5.984, 7.61, 22.814], [8.685, 7.262, 17.551], [0.781, 9.36, 20.855], [5.24, 0.586, 13.016], [7.182, 10.541, 15.62], [7.282, 5.856, 22.44], [6.032, 9.36, 20.856], [4.734, 7.538, 19.186], [10.447, 4.231, 19.209], [8.427, 4.106, 22.863], [0.436, 9.5, 18.768], [1.945, 2.836, 18.874], [6.715, 8.413, 15.114], [10.327, 5.897, 17.178], [2.682, 4.827, 14.906], [4.684, 0.68, 19.223], [4.732, 8.727, 13.811], [4.792, 0.826, 15.537], [6.919, 9.054, 12.514], [10.625, 5.869, 14.56], [5.656, 2.123, 16.855], [2.294, 0.577, 9.302], [6.94, 8.242, 17.47], [4.368, 2.842, 14.084], [1.886, 9.514, 12.944], [3.897, 6.494, 14.312], [8.476, 1.577, 13.734]]}, "notes_on_the_results": {"known_limit": "Where our DFT code holds a lanthanide's 4f shell in the core, it uses pslibrary's PAW files with an added f projector. That projector was set by agreement with VASP, so a repeat in VASP isn't wholly independent. "}, "run_times": ["melt and quench of 2 cells with the learned potential PET-MAD, 64 runs (160 atoms): 2,003 to 4,885 s each on 4 vCPUs (AMD EPYC, Intel Xeon).", "r²SCAN relaxation in our DFT code, 125 runs (160 atoms): 117 to 984 s each on 16 vCPUs (AMD EPYC, Intel Xeon).", "HSE06 single point in our DFT code, 4 runs (160 atoms): 508 to 634 s each on 16 vCPUs (AMD EPYC)."]}